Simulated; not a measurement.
{"formula": "ZnMnIn2F6", "space_group": "Fm-3m", "property": "magnetic ground state among collinear orders", "method": {"name": "r²SCAN+U (U = 1.7 eV on Mn)", "program": "dft", "known_error": "On oxides and halides with a U in our tests, it told rightly whether a magnet has a net moment or is an antiferromagnet in 158 of 184, missed measured ordered moments by 0.3 μB on average, and gave an order to 10 of 11 that really have none. Its competing phases and elements may have used one too. Put on one zero, their energies agreed within 0.13 meV per atom in nine of ten, but about one magnetic run in fifty ended in another state."}, "notes": ["The moments are spins alone, and a site's is that within a sphere whose radius is about 0.4 of its atom's shortest bond.", "In our tests on five chlorides and bromides, the gap in r²SCAN with a U was up to 1.5 eV too narrow. We have tested no fluoride, whose gap may be several eV too narrow."], "caution": "Some of these results are doubtful; see the notes after them.", "structure": {"cell": {"a": 8.356}, "sites": [["Zn", "4a", 0, 0, 0], ["Mn", "4b", 0.5, 0.5, 0.5], ["In", "8c", 0.25, 0.25, 0.25], ["F", "24e", 0.2451, 0, 0]], "relaxed_in": "r²SCAN+U (U = 1.7 eV on Mn)", "starting_structure": "a calculated one from the Alexandria database"}, "values": {"magnetic_order": "antiferromagnetic", "kind_of_order_is_decided_in_this_method": true, "net_moment_μB_per_formula_unit": 0.0, "site_moments_μB": {"Mn": [4.28, -4.28]}, "list_of_orders": [{"order": "the ground state's order (spins opposed in 2/3 of the Mn–Mn pairs at 5.91 Å)", "energy_meV_per_magnetic_atom": -2.7}, {"order": "spins opposed in half of the Mn–Mn pairs at 5.91 Å", "energy_meV_per_magnetic_atom": -1.9}, {"order": "parallel spins", "energy_meV_per_magnetic_atom": 0}]}, "ground_state": {"method": "r²SCAN+U", "program": "dft", "energy_above_hull_meV_per_atom": 62}, "notes_on_the_results": {"notes": ["By their coarse meshes of k-points, the list's energies can be several meV off.", "Spins are opposed in 2/3 of the Mn–Mn pairs at 5.91 Å and in none at 8.36 Å. The spins form alternating (100) layers, 4.2 Å apart.", "This is the lowest state found from three collinear starts. The list's distances and energies, per Mn, are from rougher runs with fewer k-points, on the structure relaxed from parallel spins. With the full k-points, and relaxed only where that promised a gain, this state lies 2.7 meV per Mn below parallel spins. Relaxing this order promised next to no gain, so its structure is the one to which the parallel start relaxed."]}}